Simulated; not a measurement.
{"fragment": "SiH3SiH2", "formula": "Si2H5", "covered_by": "(Cp)*, 6 in the cell, or 4.0 a nm²", "abbreviations": {"Cp": "cyclopentadienyl, C5H5"}, "face": "CoSi₂(111)", "about": "Part of a network of reactions for the thermal atomic layer deposition of CoSi2 on itself. The slab was cut from the crystal at rev-vdW-DF2's lattice (a = 5.349 Å), and is 10.7 Å thick, with its lowest 50% of atoms held and Si outermost. In rev-vdW-DF2 it had the lowest surface energy of 18 endings of 9 low-index faces that aren't polar, each in its smallest cell, at chemical potentials midway between those of the film's equilibria with its two neighbouring solids. In rev-vdW-DF2's tests of this slab with Cl, CO and an adatom, a finer k-mesh than the energies' moved an energy of adsorption by up to 0.02 eV (1.6%), a wider cell (where the site was the same) by 0.01 eV (1.2%), and more held layers by 0.09 eV (7.5%), where the percentages are of those energies' mean size.", "method": "Plane-wave PAW DFT in our DFT code. rev-vdW-DF2 made the structures and vibrations, from starts that learned potentials proposed, and r²SCAN+rVV10, optB88-vdW and RPBE are single points on those structures. optB88-vdW is close kin to rev-vdW-DF2, so their agreement shows little. RPBE has no dispersion, so it binds large fragments too weakly, to the slab and to each other. A star marks what is adsorbed. Energies are electronic, with no zero-point energy unless they say so. PET-MAD ran with D3 dispersion. The slab is Co48Si96, with its lowest 72 atoms held, in a cell of 1.49 nm² by 30 Å, with a dipole correction. Its k-mesh is 2×2 shifted for structures and 3×3 shifted for energies, which are extrapolated from a Gaussian smearing of 0.2 eV. Each energy had a search for lower electronic states. rev-vdW-DF2's also tested for a magnet, and the other methods have spin only where it found one. In a bond or a structure the slab's atoms are marked (s) and the layer's (l), and z is from the slab's highest atom under the layer alone. Atoms count as bonded within 1.22 times the sum of their covalent radii plus 0.1 Å, and hollows of different stacking aren't told apart. Wavenumbers are with the slab held still, so by the reduced mass the stretch of a bond to one of its atoms is too low, by up to about half where that atom is much the lighter. The layer is held still too, so the stretch of a heavy atom's bond to one of its light atoms can be several times too low. The layer's copies are spectators, and whatever the equation names is added to them. Every structure has that same count, which stay whole on the slab but are arranged anew, and its energy is taken against the layer alone, as its own search arranged it, which needn't be the lowest way. What is added can squeeze the spectators into the rest of a small cell, which can cost more than on a wide face at this coverage. Only a metal atom that is added, bare or in a complex, may bond to spectators, and not if one of its ligands is their like. Any other bond to one counts as another species, and so as another step. Whether such a layer would form, or last at a process's temperature, isn't tested here.", "the_layer_alone_in_rev-vdW-DF2": {"copies_by_their_bonds": {"C to 1 Si": 3, "C to 1 Co; C to 1 Si (×2)": 1, "C to 1 Co; C to 1 Co and 1 Si; C to 1 Si": 1, "C to 1 Co and 1 Si (×4); C to 1 Si": 1}}, "known_errors": ["Against 9 binding energies of H, O and small molecules on Ru, Rh and Ir, derived from measurements, the mean absolute error was 0.33 eV (29% of the mean size) in rev-vdW-DF2, 0.49 (43%) in r²SCAN+rVV10, 0.33 (29%) in optB88-vdW and 0.29 (25%) in RPBE. In rev-vdW-DF2, all of them were too strong. RPBE's error is mostly that of NH₃ and two alkanes, which it binds too weakly or not at all. In rev-vdW-DF2, 7 differences between them of over 0.2 eV (0.61 on average) were 25% off, and 100% had the right sign. So rev-vdW-DF2 missed our pass mark (0.2 eV and 25%, with differences under 50% off and 85% right in sign). Trends between faces are barely tested. No measured case had a halogen, a precursor or a large ligand, or was on Mo or a compound.", "That check is of clean faces. Among spectators only two values were checked, water's binding among O on Ru and CO's barrier to burning among O on Rh (with 0.44 of a layer, against the measured 0.5), and the mean absolute error was 0.18 eV (20% of the mean size) in rev-vdW-DF2, 0.33 (37%) in r²SCAN+rVV10, 0.18 (21%) in optB88-vdW and 0.27 (30%) in RPBE. These are too few for a pass.", "A lower arrangement may exist. A fragment that is no step's reactant has seldom had such a start.", "Of 161 random states and tops on covered faces, a search twice as long from another seed found one lower by over 0.1 eV for 29 (18%), by 1.12 eV at most, and only a higher one for 25. It found one for 1 of the 2 that had none.", "In 14 random cases with no spin in the narrower cells, VASP's r²SCAN+rVV10 gave the saddles' heights over their two ends within 0.008 eV of this program's on average (1.0% of their mean size), and 0.04 eV at worst."], "search": "The learned potential PET-MAD relaxed 68 starts, and then 32 changes to the lowest. Some were set aside, as it bonded to a spectator (6 starts); a spectator rose out of contact with the slab (5 starts); it broke up (2 starts). Another learned potential relaxed the lowest again. DFT relaxed 4 of the proposed structures.", "reaction": "2 SiH4(g) → SiH3SiH2* + 1.5 H2(g)", "its_energy_eV": {"covered": {"rev-vdW-DF2": -0.29, "r²SCAN+rVV10": -0.33, "optB88-vdW": -0.38, "RPBE": 1.21, "range": "1.59 eV, 288% of their mean size (0.09 eV without RPBE)", "signs": "differ, but only by RPBE's"}, "clean": {"rev-vdW-DF2": -1.31, "r²SCAN+rVV10": -1.72, "optB88-vdW": -1.04, "RPBE": -0.53}}, "rise_from_the_clean_face_eV": {"rev-vdW-DF2": 1.02, "r²SCAN+rVV10": 1.39, "optB88-vdW": 0.66, "RPBE": 1.74, "range": "1.08 eV, 90% of their mean size (0.73 eV without RPBE)", "signs": "agree"}, "in_rev-vdW-DF2": {"bonded": "Si to 1 Co and 1 Si; H to 1 Si", "bonded_on_the_clean_face": "Si to 1 Co and 1 Si (×2); H to 1 Co and 1 Si", "bonds_to_the_slab_Å": {"Si1–Co(s)": [2.24], "Si1–Si(s)": [2.51], "H2–Si(s)": [1.74]}, "own_bonds_Å": {"Si1–H2": 1.63, "Si1–H3": 1.5, "Si1–Si4": 2.38, "Si4–H5": 1.5, "Si4–H6": 1.5, "Si4–H7": 1.5}, "bader_charge_e": -0.14, "bader_charges_e": {"Si1": 1.15, "H2": -0.7, "H3": -0.62, "Si4": 1.95, "H5": -0.64, "H6": -0.64, "H7": -0.64}, "work_function_eV": {"the_layer_alone": 4.06, "with_it": 4.17}, "wavenumbers_cm-1": "66 94 144 150 214 247 426 436 491 501 718 741 843 902 913 1053 1561 2122 2133 2137 2147", "to_the_nearest_spectators_Å": ["Si1–H(l) 2.36", "H3–C(l) 2.40", "H2–C(l) 2.47"], "structure_Å": "Si1 0.00 0.00 1.40; H2 -1.58 0.40 1.36; H3 -0.25 -1.40 1.86; Si4 0.59 1.01 3.47; H5 -0.37 2.06 3.92; H6 1.97 1.59 3.44; H7 0.57 -0.10 4.48; Co(s) 0.53 0.13 -0.78; Si(s) -1.80 0.19 -0.35; H(l) 2.24 -0.50 1.97; C(l) -1.28 -3.29 2.94; C(l) -3.83 0.74 2.30"}, "notes": ["Some of the clean face's values are from a cell of another width."], "notes_on_the_results": {"doubts": ["SiH3SiH2*, with the layer, moves an atom of the slab by about 0.8 Å, so it doesn't simply lie on the face as that was cut.", "SiH3SiH2* on the clean face is 0.34 eV higher in rev-vdW-DF2 in the lowest pose found with no bond past the usual limit."]}, "run_times": ["a search for a fragment's layers with the learned potential PET-MAD (244 atoms): 6,794 s on 16 vCPUs (AMD EPYC).", "anneals by molecular dynamics, and relaxations with a learned potential, and not DFT (204 atoms): 115 s on one shared H100.", "relaxations with a learned potential, and not DFT, 2 runs (204 to 211 atoms): 3 to 6 s each on one shared H100.", "rev-vdW-DF2 relaxation of a slab in our DFT code, 9 runs (204 to 211 atoms): 220 to 1,654 s each on 16 vCPUs (AMD EPYC, Intel Xeon).", "rev-vdW-DF2 single point on a slab in our DFT code, with a search for lower electronic states, 2 runs (204 to 211 atoms): 350 to 369 s each on 32 vCPUs (AMD EPYC).", "a search for a fragment's poses with the learned potential PET-MAD (151 atoms): 400 s on 16 vCPUs (Intel Xeon).", "a search for a fragment's poses among spectators with the learned potential PET-MAD (211 atoms): 1,588 s on 16 vCPUs (AMD EPYC).", "r²SCAN+rVV10 single point on a slab in our DFT code, with a search for lower electronic states, 2 runs (204 to 211 atoms): 197 to 775 s each on 32 vCPUs (AMD EPYC, Intel Xeon).", "optB88-vdW single point on a slab in our DFT code, with a search for lower electronic states, 2 runs (204 to 211 atoms): 70 to 102 s each on 32 vCPUs (AMD EPYC).", "RPBE single point on a slab in our DFT code, with a search for lower electronic states, 2 runs (204 to 211 atoms): 58 to 59 s each on 32 vCPUs (AMD EPYC).", "rev-vdW-DF2 single point on a slab in our DFT code, with a search for lower electronic states (204 atoms): 80 s on 16 vCPUs (AMD EPYC).", "rev-vdW-DF2 force constants of an adsorbate by finite differences in our DFT code, 2 runs (211 atoms): 599 to 802 s each on 16 vCPUs (AMD EPYC, Intel Xeon)."]}